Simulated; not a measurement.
{"material": "amorphous Sn₆₈Al₁₉Zn₇Ga₆ oxide", "family": "amorphous oxide semiconductors", "design": {"base": "Sn", "second": "Ga", "second_percent": 6, "third": "Zn", "third_percent": 7, "fourth": "Al", "fourth_percent": 19}, "nominal_atomic_percent": {"Al": 6.77, "Ga": 2.14, "O": 64.35, "Sn": 24.24, "Zn": 2.5}, "method": "One cell of this glass, which learned potentials quenched from the melt and DFT then relaxed. One cell's values scatter about the glass's. Springs kept the hot anions from pairing. So fast a quench leaves more disorder than a real glass has, and the composition may really crystallise or unmix. VASP then calculated the cells in r²SCAN+rVV10 at one k-point, without spin. A cell counts as relaxed if no force is over 0.15 eV/Å. A learned potential proposes how the ions follow a strain or a field, and directions in which it slides are pinned. That can leave one cell's modulus a fifth too high. The moduli are Voigt's averages, an upper bound. Neighbours are counted within 1.32 times the cation's usual distance to its three nearest anions, and their means are over the cations. The mean bond length averages each kind of bond's median. The formation energy is from the elements' crystals and molecules, whose runs had their own cutoff and k-meshes, with no correction. The electrons' responses are plain r²SCAN's. ε∞ is from our DFT code, by perturbation theory on a 3×3×3 mesh, with the cells as VASP had relaxed them. The ions' part of κ is VASP's, with Born charges from a finite field at one k-point. The spectrum is VASP's, of independent electrons on a 3×3×3 mesh, with the empty bands raised by HSE06's shift. Tauc's line is fitted where α is 30,000 to 200,000 per cm, and no gap is given where it ends well below the cells' lowest transitions. The index is at 633 nm, from our DFT code's ε∞, with that spectrum's dispersion.", "check_against_measurements": {"summary": "Against measurements on dense films and bulk glasses of oxides and oxynitrides, this method's mean error, and its root-mean-square error in a change, were: density 1% low and 5% (45 cases); Young's modulus 18% low and 21% (29 cases); index 1% high and 3% (34 cases); dielectric constant κ 3% low and 37% (76 cases); Tauc gap 13% low and 23% (31 cases, and 1 with no value). Over amorphous materials of all sorts, they were 1% high and 2% for 50 bond lengths, and 1% high and 13% for 53 coordination numbers. No formation energy or thermal conductivity was compared. Those cases had ε∞ from VASP's finite field at one k-point, so the index and κ with our DFT code's ε∞ haven't been compared with measurements.", "properties": {"density": {"bar": "met", "least_change_taken_as_resolved": "12%"}, "Young's modulus": {"bar": "missed, with an error in a change of 21% (23% among films), against a bar of 11% and 64% for predicting no change", "least_change_taken_as_resolved": "26%"}, "refractive index": {"bar": "missed, with an error in a change of 4.1% among films, against a bar of 3.5% and 19% for predicting no change", "least_change_taken_as_resolved": "7%"}, "dielectric constant κ": {"bar": "missed, with an error in a change of 37% (45% among films), against a bar of 15% and 90% for predicting no change", "least_change_taken_as_resolved": "57%"}, "mean bond length": {"bar": "missed, with an error in a change of 2.7% among films, against a bar of 2% and 22% for predicting no change", "least_change_taken_as_resolved": "4%"}, "mean coordination number": {"bar": "missed, with an error in a change of 13% (15% among films), against a bar of 10% and 69% for predicting no change", "least_change_taken_as_resolved": "17%"}}}, "atoms_in_the_cell": {"Al": 7, "Ga": 3, "O": 65, "Sn": 24, "Zn": 2}, "density_g_per_cm3": 5.92, "youngs_modulus_gpa": 117.57, "mean_coordination": 5.528, "mean_bond_length_angstrom": 2.01, "formation_energy_ev_per_atom": -1.993, "static_dielectric_constant": 17.49, "refractive_index": 2.032, "bulk_modulus_gpa": 106.757, "shear_modulus_gpa": 44.654, "electronic_dielectric_constant": 3.967, "hse06_gap_between_levels_at_gamma_ev": 2.753, "failures": [], "structure_from_the_learned_potential": {"cubic_cell_side_angstrom": 10.76, "positions_angstrom": {"Al": [[0.591, 4.418, 5.569], [9.799, 7.112, 8.695], [4.324, 2.494, 8.038], [5.151, 10.12, 4.073], [4.406, 0.055, 0.723], [9.034, 4.236, 7.493], [10.212, 5.579, 0.892]], "Ga": [[6.251, 4.953, 6.412], [2.303, 5.006, 2.917], [7.745, 7.914, 1.581]], "O": [[4.794, 6.666, 9.876], [7.805, 1.866, 0.088], [3.056, 1.65, 7.03], [4.15, 9.529, 7.528], [8.374, 2.445, 2.802], [3.628, 4.002, 7.302], [3.64, 0.025, 4.823], [7.773, 10.719, 8.165], [9.199, 6.672, 1.873], [10.251, 3.379, 4.381], [7.826, 3.95, 6.235], [9.312, 10.653, 3.442], [6.059, 4.72, 8.185], [4.062, 6.127, 2.996], [4.03, 2.366, 3.631], [2.484, 7.567, 9.017], [6.668, 0.1, 3.423], [1.075, 2.115, 10.028], [10.514, 8.158, 4.222], [10.079, 1.121, 1.146], [1.952, 6.722, 4.012], [8.669, 5.8, 8.291], [10.548, 6.421, 10.118], [7.662, 5.364, 3.758], [3.207, 10.217, 10.23], [5.23, 4.695, 4.922], [5.646, 1.283, 1.139], [5.825, 1.759, 8.832], [8.986, 9.163, 6.144], [4.001, 2.886, 9.816], [0.287, 0.274, 6.032], [1.833, 9.676, 2.843], [1.071, 5.969, 1.587], [9.174, 8.708, 9.022], [10.557, 3.571, 6.917], [0.707, 9.025, 0.225], [2.91, 1.258, 1.099], [2.26, 5.104, 9.928], [6.253, 4.703, 0.169], [10.24, 5.831, 5.243], [6.122, 9.894, 5.656], [0.968, 1.216, 3.631], [1.478, 5.636, 6.75], [6.123, 7.017, 1.932], [5.543, 9.66, 10.454], [2.119, 4.103, 4.646], [10.11, 0.431, 9.289], [4.301, 10.072, 2.406], [8.579, 2.891, 8.56], [7.934, 9.704, 0.914], [7.701, 8.199, 3.584], [0.056, 7.826, 7.445], [5.482, 2.455, 6.505], [9.859, 3.878, 0.689], [1.368, 10.136, 8.206], [1.852, 9.044, 5.5], [6.29, 8.087, 8.362], [3.61, 4.338, 1.458], [4.746, 8.275, 4.31], [8.279, 1.295, 5.755], [3.293, 7.621, 1.058], [6.629, 6.77, 5.795], [7.596, 7.43, 10.508], [4.153, 6.756, 6.945], [1.4, 3.434, 2.057]], "Sn": [[7.959, 10.157, 4.839], [7.829, 0.754, 1.847], [3.854, 3.223, 5.374], [3.079, 8.103, 3.074], [5.964, 2.736, 10.588], [9.101, 6.772, 3.904], [10.447, 2.523, 2.548], [2.953, 5.702, 8.116], [2.422, 3.25, 0.252], [10.089, 9.899, 7.64], [4.674, 5.946, 0.994], [0.931, 7.281, 5.725], [1.55, 7.231, 0.029], [5.905, 6.433, 3.889], [2.592, 10.539, 6.642], [1.218, 10.749, 10.167], [9.69, 2.223, 10.184], [7.417, 9.417, 9.651], [0.339, 10.065, 4.144], [5.4, 8.229, 6.517], [4.178, 8.639, 9.364], [6.734, 6.139, 9.309], [2.868, 0.871, 3.067], [7.203, 1.725, 7.384]], "Zn": [[8.129, 3.532, 4.356], [10.169, 1.963, 5.834]]}}, "structure_relaxed_by_dft": {"cubic_cell_side_angstrom": 10.741, "positions_angstrom": {"Al": [[0.589, 4.407, 5.553], [9.784, 7.104, 8.683], [4.326, 2.5, 8.024], [5.119, 10.089, 4.084], [4.378, 0.056, 0.719], [9.027, 4.237, 7.47], [10.19, 5.569, 0.907]], "Ga": [[6.214, 4.901, 6.416], [2.309, 4.969, 2.917], [7.726, 7.913, 1.589]], "O": [[4.789, 6.679, 9.858], [7.822, 1.853, 0.096], [3.065, 1.659, 7.006], [4.129, 9.507, 7.522], [8.379, 2.401, 2.765], [3.652, 4.011, 7.282], [3.623, 0.039, 4.83], [7.738, 10.693, 8.115], [9.178, 6.658, 1.89], [10.23, 3.383, 4.343], [7.814, 3.921, 6.224], [9.3, 10.638, 3.414], [6.061, 4.689, 8.205], [4.04, 6.087, 2.991], [4.03, 2.37, 3.597], [2.45, 7.546, 9.011], [6.617, 0.114, 3.445], [1.098, 2.17, 9.889], [10.51, 8.117, 4.177], [10.299, 1.111, 1.053], [1.95, 6.68, 4.034], [8.656, 5.798, 8.263], [10.515, 6.412, 10.112], [7.636, 5.342, 3.749], [3.16, 10.186, 10.248], [5.201, 4.664, 4.91], [5.631, 1.298, 1.125], [5.839, 1.772, 8.807], [9.05, 9.176, 6.102], [4.01, 2.868, 9.797], [0.339, 0.277, 6.032], [1.824, 9.653, 2.842], [1.071, 5.96, 1.596], [9.154, 8.698, 9.003], [10.543, 3.551, 6.897], [0.668, 9.021, 0.257], [2.877, 1.259, 1.084], [2.249, 5.088, 9.907], [6.264, 4.713, 0.18], [10.199, 5.815, 5.256], [6.118, 9.859, 5.652], [0.969, 1.21, 3.644], [1.457, 5.614, 6.743], [6.099, 7.011, 1.952], [5.517, 9.667, 10.418], [2.112, 4.064, 4.647], [10.064, 0.445, 9.264], [4.294, 10.071, 2.404], [8.568, 2.902, 8.548], [7.904, 9.714, 0.918], [7.691, 8.209, 3.598], [0.069, 7.817, 7.443], [5.489, 2.456, 6.484], [9.838, 3.87, 0.689], [1.372, 10.139, 8.25], [1.858, 9.015, 5.495], [6.318, 8.064, 8.332], [3.629, 4.315, 1.427], [4.719, 8.252, 4.31], [8.286, 1.289, 5.722], [3.282, 7.616, 1.067], [6.604, 6.735, 5.791], [7.584, 7.43, 10.499], [4.137, 6.742, 6.945], [1.411, 3.424, 2.045]], "Sn": [[7.951, 10.138, 4.825], [7.668, 0.764, 1.846], [3.841, 3.179, 5.364], [3.05, 8.072, 3.085], [5.977, 2.757, 10.544], [9.065, 6.758, 3.915], [10.452, 2.474, 2.527], [2.929, 5.684, 8.103], [2.41, 3.256, 0.223], [10.101, 9.889, 7.65], [4.663, 5.943, 0.986], [0.92, 7.266, 5.719], [1.523, 7.246, 0.05], [5.867, 6.383, 3.896], [2.557, 10.53, 6.652], [1.165, 0.043, 10.244], [9.701, 2.24, 10.146], [7.398, 9.412, 9.623], [0.328, 10.033, 4.144], [5.39, 8.207, 6.518], [4.123, 8.637, 9.359], [6.725, 6.148, 9.288], [2.862, 0.87, 3.059], [7.214, 1.736, 7.353]], "Zn": [[8.142, 3.516, 4.326], [10.173, 1.949, 5.809]]}}, "run_times": ["r²SCAN response to a field in our DFT code, 4 runs (98 to 101 atoms): 27 to 29 s each on one H100."]}